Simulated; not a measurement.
{"formula": "LaMnSbO6", "space_group": "P312", "property": "phonon spectrum", "method": {"name": "harmonic phonons by finite displacements in r²SCAN+U", "program": "The DFT code for the forces and phonopy 4.13 for the interpolation, with our own scripts for the force constants and sums", "known_error": "In our tests of r²SCAN on magnetic insulators, mostly with a U, the highest optical frequency at Γ, without any longitudinal shift, was typically 1% from the measured one and at worst 35% (17 crystals), and the entropy, which lacks the spins' part, up to 22% too low (4)."}, "notes": ["The force constants are from frozen waves at 6 distinct wavevectors, on a superlattice that is at least 10 Å across. One 10.5 Å across wasn't run, since it might have passed our limits on one calculation's memory, time or number of runs.", "Its magnetic state has less symmetry than its space group, as has any distortion that comes with it, which can split modes, and where it makes two kinds of one named point, the softer is listed.", "The LO–TO splitting is from Born charges and ε∞ found by perturbation theory with PBEsol+U, on the crystal as relaxed in PBEsol+U, with a U of 3.9 eV on Mn, so the longitudinal modes and the highest frequency are less sure than the rest.", "The optical frequencies at Γ are without the shift of the longitudinal modes.", "The sums over the modes are given whether or not the crystal survives to each temperature, and leave out anharmonicity, thermal expansion and the spins' part.", "An instability between the calculated wavevectors could be missed, as could a weak one to a uniform strain.", "The Debye temperature is that of a Debye spectrum with the same mean frequency, and can lie far from the usual one, which rests on the sound waves.", "The dispersion's lines are in the reciprocal axes of the conventional cell, and run from Γ up to the wave that doubles the primitive cell. A point with * is interpolated, which is least sure for the lowest branches, and can make a real mode imaginary. At ζ = 0 the longitudinal modes have their shift for that direction. The moments make some equivalent directions unlike. Each line is only one of those, and its indices don't say which.", "The values leave out spin–orbit coupling.", "The remaining notes are on the crystal's structure and ground state.", "In our tests on oxides, the gap in r²SCAN with a U missed measured ones by 0.5 eV on average, and was about as often too wide as too narrow.", "r²SCAN+U can choose the wrong magnetic order, or give one to a crystal that really has none."], "structure": {"cell": {"a": 5.13, "c": 5.225}, "sites": [["La", "1a", 0, 0, 0], ["Mn", "1d", "1/3", "2/3", 0.5], ["Sb", "1f", "2/3", "1/3", 0.5], ["O", "6l", 0.0107, 0.379, 0.2926]], "relaxed_in": "r²SCAN+U (U = 1.7 eV on Mn)", "starting_structure": "a calculated one, made by putting other elements into a structure from the Materials Project or the Crystallography Open Database and relaxing it with the learned potential PET-OMat"}, "values": {"has_imaginary_modes": false, "highest_frequency_cm-1": 711, "optical_frequencies_at_gamma_cm-1": [120, 120, 135, 189, 230, 230, 284, 311, 312, 336, 377, 377, 466, 466, 507, 508, 531, 531, 545, 584, 626, 653, 653, 691], "highest_longitudinal_frequency_at_gamma_cm-1": 697, "frequencies_at_zone_boundary_cm-1": {"L": [37, 93, 101, 118, 148, 166, 214, 228, 231, 271, 286, 295, 309, 383, 383, 489, 496, 501, 525, 543, 560, 579, 596, 633, 644, 682, 687], "M": [67, 76, 105, 116, 142, 153, 215, 236, 239, 290, 294, 301, 301, 374, 374, 481, 501, 503, 518, 547, 561, 577, 615, 644, 644, 684, 687], "A": [84, 84, 93, 93, 132, 187, 197, 205, 205, 309, 317, 320, 320, 383, 383, 474, 474, 502, 503, 541, 541, 563, 623, 643, 643, 689, 711]}, "dispersion_cm-1": {"(ζ, 0, 0)": {"ζ = 0": [0, 0, 0, 120, 135, 147, 189, 230, 235, 284, 311, 330, 336, 377, 380, 466, 499, 507, 521, 531, 545, 584, 626, 632, 653, 681, 691], "ζ = 1/4*": [43, 72, 104, 109, 131, 151, 184, 230, 238, 284, 308, 310, 336, 368, 377, 473, 501, 505, 525, 531, 553, 581, 624, 638, 649, 684, 687], "ζ = 1/2": [67, 76, 105, 116, 142, 153, 215, 236, 239, 290, 294, 301, 301, 374, 374, 481, 501, 503, 518, 547, 561, 577, 615, 644, 644, 684, 687]}, "(ζ, ζ, 0)": {"ζ = 0": [0, 0, 0, 120, 135, 147, 189, 230, 235, 284, 311, 330, 336, 377, 380, 466, 499, 507, 521, 531, 545, 584, 626, 632, 653, 681, 691], "ζ = 1/3*": [77, 90, 123, 126, 128, 149, 212, 222, 246, 281, 283, 312, 331, 352, 382, 475, 495, 507, 510, 561, 561, 590, 600, 645, 648, 682, 684], "ζ = 1/2": [67, 76, 105, 116, 142, 153, 215, 236, 239, 290, 294, 301, 301, 374, 374, 481, 501, 503, 518, 547, 561, 577, 615, 644, 644, 684, 687]}, "(0, 0, ζ)": {"ζ = 0": [0, 0, 0, 120, 120, 172, 194, 230, 230, 311, 312, 316, 336, 377, 377, 466, 466, 507, 508, 531, 531, 559, 626, 653, 653, 691, 697], "ζ = 1/4*": [48, 51, 87, 112, 113, 183, 195, 215, 220, 308, 312, 321, 331, 376, 384, 470, 470, 504, 506, 533, 539, 561, 624, 647, 650, 689, 705], "ζ = 1/2": [84, 84, 93, 93, 132, 187, 197, 205, 205, 309, 317, 320, 320, 383, 383, 474, 474, 502, 503, 541, 541, 563, 623, 643, 643, 689, 711]}}, "density_of_states": {"bin_width_cm-1": 40, "percent_of_modes": [0, 4, 9, 6, 5, 7, 3, 10, 3, 7, 0, 3, 10, 7, 6, 5, 6, 7]}, "mean_frequency_cm-1": 379, "mean_frequency_by_element_cm-1": {"La": 117, "Mn": 349, "Sb": 239, "O": 451}, "debye_temperature_of_the_mean_frequency_K": 726, "widest_gap_cm-1": 72, "branch_groups": [{"branches": 9, "range_cm-1": [0, 253], "kinetic_energy_percent": {"O": 36, "La": 32, "Sb": 23}}, {"branches": 4, "range_cm-1": [260, 342], "kinetic_energy_percent": {"O": 73, "Mn": 16}}, {"branches": 2, "range_cm-1": [352, 394], "kinetic_energy_percent": {"O": 57, "Mn": 31, "Sb": 11}}, {"branches": 12, "range_cm-1": [466, 711], "kinetic_energy_percent": {"O": 89}}], "zero_point_energy_meV_per_atom": 70.4, "vibrational_free_energy_meV_per_atom": {"50 K": 70, "100 K": 69, "200 K": 60, "298 K": 44, "600 K": -39, "1000 K": -204}, "vibrational_entropy_J_per_K_mol_atoms": {"50 K": 1.4, "100 K": 4.7, "200 K": 12.0, "298 K": 18.6, "600 K": 33.3, "1000 K": 45.4}, "isochoric_heat_capacity_J_per_K_mol_atoms": {"50 K": 2.9, "100 K": 7.2, "200 K": 14.2, "298 K": 18.5, "600 K": 22.9, "1000 K": 24.2}, "isochoric_specific_heat_at_298_K_J_per_g_K": 0.404, "mean_on_site_force_constant_N_per_m": {"La": 143, "Mn": 476, "Sb": 597, "O": 220}, "rms_displacement_along_one_axis_at_298_K_Å": {"La": 0.078, "Mn": 0.063, "Sb": 0.061, "O": 0.085}, "rms_displacement_along_one_axis_at_0_K_Å": {"La": 0.035, "Mn": 0.035, "Sb": 0.03, "O": 0.056}, "rms_displacement_by_axis_at_298_K_Å": {"La": {"c": 0.064, "perpendicular to c": 0.084}, "Mn": {"c": 0.071, "perpendicular to c": 0.059}, "Sb": {"c": 0.068, "perpendicular to c": 0.058}, "O": {"c": 0.088, "perpendicular to c": 0.083}}}, "ground_state": {"method": "r²SCAN+U", "program": "dft", "energy_above_hull_meV_per_atom": 0, "magnetic_order": "antiferromagnetic"}, "notes_on_the_results": {"notes": ["The zone's boundary is listed only where a wave doubles the cell. The softest mode there has 55% of its kinetic energy on La, 20% on Sb and 19% on O, and moves the atoms mostly perpendicular to c. La moves furthest.", "The forces are those of its calculated antiferromagnetic order at 0 K."]}, "run_times": {"this_property": ["r²SCAN+U single point, 128 runs (spin-polarised): from 14 s (18 atoms, 64 k-points) to 45 s (36 atoms, 32 k-points) on 16 vCPUs, summing to 55 min.", "PBEsol+U single point, 2 runs (18 atoms, spin-polarised): 30 s (45 k-points) and 99 s (180 k-points) on 4 vCPUs (Intel Xeon).", "PBEsol+U relaxation (18 atoms, 45 k-points, spin-polarised, 6 steps): 14 s on 16 vCPUs (AMD EPYC).", "PBEsol+U single point with band energies (18 atoms, 180 k-points, bands at 80 k-points, spin-polarised): 55 s on 16 vCPUs (Intel Xeon).", "PBEsol+U single point with band energies, 2 runs (18 atoms, 180 k-points, spin-polarised): 60 s (bands at 39 k-points) and 96 s (bands at 42 k-points) on 4 vCPUs (Intel Xeon).", "PBEsol+U DFPT permittivity and Born charges with their ground state (18 atoms, 75 k-points, 144-point k-mesh for the field's response in a reduced basis, spin-polarised): 2.5 min on one H100 GPU.", "phonopy, phonon spectrum and thermal properties from given force constants (9 atoms): 5 s on 4 vCPUs (AMD EPYC).", "phonopy, phonon density of states from given force constants (9 atoms): 6 s on 4 vCPUs (AMD EPYC).", "phonopy, phonon dispersion from given force constants (9 atoms): 3 s on 4 vCPUs (AMD EPYC).", "Together these used 15 vCPU-hours and 2.5 min of an H100."]}}